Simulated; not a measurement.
{"formula": "Pb(OH)I", "space_group": "Pnma", "property": "point defect", "of": {"defect": "Pb vacancy"}, "method": {"name": "DD-RSH-CAM supercell at one k-point, with the atoms held where r²SCAN left them after a search in PBEsol, and corrected for its size", "program": "VASP 6.6.1, with our DFT code for the band gap and the permittivities, and pydefect 0.10.1 for the correction"}, "notes": ["Charges from +2 to −4 were calculated, in a supercell of 64 atoms whose images lie 11.6 Å apart. There, at one mean-value k-point, away from Γ, VASP relaxed 28 defect structures with PBEsol, and then, with r²SCAN, the best at each charge that the defect held. A relaxation stops, often at its first step in the second functional, once it is predicted to gain under 4 meV more in the first or 8 meV in the second, and that gain is counted. One that runs out of steps may have up to 50 meV left. The size correction (after Kumagai and Oba) uses a static permittivity of 16 to 40 by axis.", "VASP then ran DD-RSH-CAM on four of the defect's structures and on the perfect cell, with the atoms held. Those are the states that were stable in r²SCAN or might become so, and the hybrid hasn't tested any other charge. The valence-band top is the perfect cell's highest level, moved by r²SCAN's step from its k-point to the true top, and the gap of 4.2 eV is DD-RSH-CAM's by our DFT code. These values leave out spin–orbit coupling, which narrows the ground state's gap by 0.61 eV. DD-RSH-CAM's share of exact exchange falls from 100% at short range to 19% at long range, which is the inverse of the crystal's electronic permittivity, and is half way between at 0.4 Å.", "Only the nearest neighbours are listed, so longer bonds may be left out.", "In our tests on nine oxides of Zn, Cd or main-group metals, DD-RSH-CAM's gap was always wider than the measured one, by 0.7 eV on average. So this gap may be too wide, and levels may lie nearer one edge or both than is given.", "The remaining notes are on the crystal's structure and ground state.", "The gap in r²SCAN is typically 20 to 30% too narrow, by our tests.", "With spin–orbit coupling a gap in r²SCAN is usually too narrow, so it needn't be nearer the real one than the gap without."], "caution": "Some of these results are doubtful; see the notes after them.", "structure": {"cell": {"a": 7.915, "b": 4.233, "c": 10.557}, "sites": [["Pb", "4c", 0.1803, 0.25, 0.0794], ["O", "4c", 0.3858, 0.25, 0.4656], ["H", "4c", 0.3146, 0.25, 0.3911], ["I", "4c", 0.4483, 0.25, 0.8189]], "relaxed_in": "r²SCAN", "starting_structure": "a measured one from the Crystallography Open Database"}, "values": {"host_band_gap_eV": 4.23, "stable_charges": null, "transition_levels": [{"charges": "+2/-2", "above_valence_band_eV": null, "below_conduction_band_eV": null}]}, "ground_state": {"method": "r²SCAN", "program": "our DFT code", "energy_above_hull_meV_per_atom": 0, "magnetic_order": "none"}, "notes_on_the_results": {"notes": ["As the Fermi level rises through the gap, the defect's charge seems to go from +2 to −2. (+2/−2) isn't settled: at a charge of +1, its electron might trap itself in so polar a crystal, and no distortion that would trap it was calculated. The charge of +2 may not be stable at all, since the state at a charge of 0 may lie lower. The charge of −2 may not be stable at all, since the state at a charge of +1 may lie lower.", "Counting from the valence-band top, the study from r²SCAN's energies, in HSE06's gap of 3.7 eV, has (+2/−1) unsettled at 0.57 eV; (−1/−2) at 0.83 eV. That puts (−1/−2) 2.85 eV below HSE06's conduction-band bottom. That study's energy at a charge of −1 isn't plain r²SCAN's, whose self-interaction tends to spread a carrier. The trapped hole's energy is taken from its orbital, as calculated in the same structure without that carrier. Not all of that study's levels are settled.", "At a charge of −2, its 3 nearest O (at first 2.38 to 2.49 Å away) move about 0.25 Å outwards. At a charge of +2, one O atom nearby moves 3.3 Å, and then has 1 H at 0.98 Å, and 6 atoms have between them formed 2 I–O bonds of 2.06 to 2.19 Å and 2 I–I bonds of 3.00 to 3.09 Å.", "At a charge of +2, DD-RSH-CAM leaves a force of 1.6 eV/Å, net of any in the perfect cell, on an atom, so that state might gain up to some tenths of an eV by relaxing. With self-interaction taken out, the study in r²SCAN traps a hole 0.83 eV from the valence-band top, at a charge of −1. Methods can differ by half an eV or more on such a carrier, even on one structure.", "At a charge of +2, +1 and 0 at least one starting structure didn't settle, or rearranged the whole cell, and is left out. At the higher charges, the vacancy's holes can bond the anions around it in many ways. So further starting structures brought those anions together, or moved one towards the empty site. The most promising new structures, if any, were also relaxed in r²SCAN, and count where it finds them clearly lower. A still lower one isn't ruled out.", "These further numbers aren't settled. By DD-RSH-CAM's own states, at +2, −1 and −2, (+2/−2) lies 0.97 eV above the valence-band top."], "on_the_method": {"known_error": "This sort of defect wasn't checked systematically, but donors' levels deeper than 0.1 eV were 0.4 eV from measured ones on average, and anion vacancies' 0.2 eV."}}, "run_times": {"this_property": ["Our DFT code, r²SCAN DFPT permittivity and Born charges with their ground state (16 atoms, 36 k-points, further k-points of its own for the field's response): 22 s on 16 vCPUs (AMD EPYC).", "Our DFT code, RPA@r²SCAN dielectric matrix at one q-point with its ground state (16 atoms, 2 k-points, 1,476 empty bands, 150 eV screening cutoff): 55 s on 16 vCPUs (Intel Xeon).", "Our DFT code, DD-RSH-CAM single point (16 atoms, 20 k-points): 90 s on 16 vCPUs (Intel Xeon).", "Our DFT code, DD-RSH-CAM's screened stand-in single point with band energies (16 atoms, 20 k-points, bands at 7 k-points): 2.7 min on 16 vCPUs (Intel Xeon).", "Our DFT code, r²SCAN single point, 2 runs (16 atoms): 9 s (36 k-points) and 16 s (120 k-points) on 4 vCPUs (AMD EPYC).", "Our DFT code, HSE06 single point with band energies (16 atoms, 20 k-points, bands at 7 k-points): 76 s on 16 vCPUs (Intel Xeon).", "Our DFT code, r²SCAN single point with band energies (16 atoms, 72 k-points, bands at 4 k-points): 9 s on 4 vCPUs (AMD EPYC).", "Our DFT code, r²SCAN DFPT Γ-point phonons, permittivity and Born charges with their ground state (16 atoms, 36 k-points, further k-points of its own for the field's response): 45 s on 16 vCPUs (AMD EPYC).", "Our DFT code, r²SCAN DFPT Γ-point phonons with their ground state (16 atoms, 120 k-points): 45 s on 16 vCPUs (AMD EPYC).", "pydefect, finite-size charge corrections, 49 runs: 1 to 7 s each on 4 vCPUs, summing to 2.4 min.", "Its runs, timed or not, include those on the perfect crystal, and the semilocal search for the defect's structures."]}}